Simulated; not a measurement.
{"formula": "Na2SnH2F8", "space_group": "C2/m", "property": "band gap", "method": {"name": "HSE06, without phonons or spin–orbit coupling, but for the values that name the coupling", "program": "dft"}, "notes": ["The change that spin–orbit coupling makes to the gap is from HSE06 made self-consistent with it.", "Coordinates of k are in the reciprocal axes of the conventional cell."], "structure": {"cell": {"a": 7.354, "b": 8.196, "c": 5.535, "beta": 114.39}, "sites": [["Na", "4g", 0, 0.2701, 0], ["Sn", "2c", 0, 0, 0.5], ["H", "4i", 0.3555, 0, 0.2736], ["F", "4i", 0.1513, 0, 0.2718], ["F", "4i", 0.4725, 0, 0.2369], ["F", "8j", 0.1664, 0.1704, 0.7393]], "relaxed_in": "r²SCAN", "starting_structure": "a guess, made by putting other elements into another crystal's structure, and relaxing or resizing it with learned potentials"}, "values": {"band_gap_eV": 7.8, "gap_type": "indirect", "valence_top_at": "zone-boundary point k = (0, 0, 0.5)", "conduction_bottom_at": "Γ", "least_direct_gap_eV": 7.85, "least_direct_gap_at": "Γ", "band_gap_with_spin_orbit_eV": 7.8, "least_direct_gap_with_spin_orbit_eV": 7.85}, "ground_state": {"method": "r²SCAN", "program": "dft", "energy_above_hull_meV_per_atom": 0, "band_gap_eV": 6.32, "band_gap_with_spin_orbit_eV": 6.32, "magnetic_order": "none"}, "notes_on_the_results": {"on_the_method": {"known_error": "In our tests on 19 halides to which it gave over 6 eV, HSE06 was 2 eV narrower than the measured gap on average."}}, "run_times": {"this_property": ["HSE06 single point with band energies, 2 runs (13 atoms): 8 s (3×3×3 k-mesh, bands at 1 k-point) and 14 s (36 k-points, bands at 4 k-points) on 16 vCPUs (AMD EPYC).", "HSE06+SOC single point with band energies (13 atoms, 3×3×3 k-mesh, bands at 1 k-point): 34 s on 16 vCPUs (AMD EPYC).", "Together these used 15 vCPU-minutes."]}}